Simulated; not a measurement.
{"formula": "NaBiCo2F8", "space_group": "Cmmm", "property": "altermagnetism and spin splitting", "method": {"name": "r²SCAN+U (U = 2.3 eV on Co)", "program": "dft", "known_error": "Its classing of a given order agreed with a second analysis for all 137 antiferromagnets in our tests, so it is as sure as the calculated order and structure."}, "notes": ["The values leave out spin–orbit coupling.", "The remaining notes are on the crystal's structure and ground state.", "In our tests on five chlorides and bromides, the gap in r²SCAN with a U was up to 1.5 eV too narrow. We have tested no fluoride, whose gap may be several eV too narrow.", "With spin–orbit coupling a gap in r²SCAN+U is usually too narrow, so it needn't be nearer the real one than the gap without.", "r²SCAN+U can choose the wrong magnetic order, or give one to a crystal that really has none."], "values": {"is_altermagnet": false, "largest_spin_moment_within_a_sphere_μB": 2.64}, "structure": {"cell": {"a": 7.069, "b": 7.109, "c": 6.648}, "sites": [["Na", "2a", 0, 0, 0], ["Bi", "2d", 0, 0, 0.5], ["Co", "4l", 0, 0.5, 0.2354], ["F", "4i", 0, 0.3188, 0], ["F", "4j", 0, 0.3224, 0.5], ["F", "8o", 0.2154, 0, 0.2509]], "relaxed_in": "r²SCAN+U (U = 2.3 eV on Co)", "starting_structure": "a calculated one from the Alexandria database"}, "ground_state": {"method": "r²SCAN+U", "program": "dft", "energy_above_hull_meV_per_atom": 72, "magnetic_order": "antiferromagnetic"}, "notes_on_the_results": {"notes": ["In the calculated order, spins are parallel out to 3.13 Å, and opposed in all of the Co–Co pairs at 3.52 Å and in all at 5.01 Å. The real crystal's pattern can be another.", "It isn't an altermagnet, since a translation takes one spin's atoms to the other's, which makes the two spins' bands the same at every k-point. None of the orders that were searched is one."]}}